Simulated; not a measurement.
{"formula": "Fe3O4", "space_group": "Fd-3m", "property": "the electronic and static permittivities, Born charges and optical vibrations at Γ", "method": {"name": "the dielectric response, starting from the crystal as relaxed in PBE0", "program": "Our DFT code for the ground state", "in_general": "Perturbation theory gives the electronic permittivity and, except in most magnets, the Born charges. Where it can't take the ground state's functional, another stands in. Harmonic vibrations give the ions' part. Against measurements, r²SCAN's electronic permittivity was typically 5% off (HSE06's 2%), at worst 31% high or 66% low, and the top frequency 3%. Across 120 crystals, r²SCAN's static permittivity was typically 4% off below 20, and 21% above. Our DFT code gives the electrons' response and force constants. A repeat uses VASP. Our own scripts take slopes where runs give only forces or Berry phases, impose symmetry and sum rules, find the modes, and apply Gonze and Lee's formulas."}, "structure": {"origin_choice": 2, "cell": {"a": 8.413}, "sites": [["Fe", "8a", 0.125, 0.125, 0.125], ["Fe", "16d", 0.5, 0.5, 0.5], ["O", "32e", 0.2545, 0.2545, 0.2545]], "relaxed_in": "PBE0", "starting_structure": "a measured one from the Crystallography Open Database"}, "values": {"electronic_permittivity": null, "static_permittivity": null, "refractive_index": null, "birefringence": null, "lowest_optical_vibration_at_Γ_in_cm⁻¹": null, "highest_vibration_at_Γ_without_the_longitudinal_shift_in_cm⁻¹": null, "highest_vibration_at_Γ_with_the_longitudinal_shift_in_cm⁻¹": null}, "notes_on_the_results": {"notes": ["Permittivity: no result. Its electrons found their state only from a start with a U, so the response's own runs could settle in another."]}}